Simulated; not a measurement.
{"formula": "Ca2GeS4", "space_group": "Pnma", "property": "lattice thermal conductivity", "of": {"temperature_K": 600}, "method": {"name": "the phonons' Boltzmann equation with three-phonon, four-phonon and isotope scattering, and wave-like tunnelling between branches, on forces from r²SCAN+rVV10", "program": "The DFT code, phono3py 4.13 and FourPhonon 1.3, with our own scripts for the force constants", "known_error": "In our test of r²SCAN near 300 K on 44 crystals that are bonded in three dimensions, it lay typically 13% above single crystals' measured values and 50% above polycrystals', and one in ten was off by a factor of 2."}, "notes": ["The crystal is taken as perfectly ordered, and any mixing of its elements on one kind of site, as in a solid solution, would usually lower the conductivity, and greatly if their masses differ widely.", "The conductivity is a mean over directions, for the perfect lattice as it is at 0 K, whether or not that survives to this temperature.", "The force constants were fitted to the forces in 50 randomly displaced supercells, with Born charges found by perturbation theory with r²SCAN.", "The strongest bonds set the cubic forces' share, which says little of a loosely held atom.", "The carriers' medians are weighted by the heat that each mode carries, and that of the free path needn't be the product of the other two. These medians follow whichever modes still carry the heat, so more scattering can raise them.", "Branches are counted from the lowest at each wavevector.", "The phonons' mesh has 189 wavevectors, and a listed mode's share of the heat is that of all its equivalent wavevectors together. The modes nearest Γ also stand for the longer waves that the mesh misses, so their shares, and those of the lowest frequencies, depend on the mesh. The four-phonon rates are sampled at random, so the lifetime and share of a mode that is scattered mostly that way can be far off.", "Tunnelling between branches is in the conductivity, and is left out of the shares of the heat and of the medians.", "The grains' walls are taken to scatter every phonon. The values by axis within one grain have the bulk crystal's tunnelling.", "An element's sites are numbered in the order in which the structure lists them.", "Wavevectors q are in the reciprocal axes of the conventional cell.", "The remaining notes are on the crystal's structure and ground state.", "The gap in r²SCAN+rVV10 is typically 20 to 30% too narrow, by our tests."], "caution": "The crystal's structure or ground state is in some doubt; see the notes after the results.", "values": {"conductivity_W_per_m_K": 2.0, "conductivity_by_axis_W_per_m_K": {"a": 1.4, "b": 2.0, "c": 2.5}, "isotopically_pure_conductivity_W_per_m_K": 2.0, "conductivity_in_100_nm_grains_W_per_m_K": 1.6, "conductivity_by_axis_within_one_100_nm_grain_W_per_m_K": {"a": 1.1, "b": 1.6, "c": 2.0}, "frequency_below_which_heat_is_carried_in_100_nm_grains_cm-1": {"50%": 54, "90%": 144}, "percent_of_heat_by_the_lowest_three_branches_in_100_nm_grains": 49, "lattice_thermal_diffusivity_mm2_per_s": 1.2, "isochoric_heat_capacity_MJ_per_m3_K": 1.61, "heat_carriers": {"median_free_path_nm": 19, "median_speed_km_per_s": 2.3, "median_lifetime_ps": 6.8, "percent_of_heat_capacity_that_carries_half_the_heat": 0.93}, "frequency_below_which_heat_is_carried_cm-1": {"50%": 45, "90%": 126}, "percent_of_heat_by_frequency_cm-1": {"0 to 20": 10, "20 to 40": 34, "40 to 60": 21, "60 to 80": 12, "80 to 100": 8, "100 to 120": 4, "120 to 140": 3, "140 to 160": 2, "160 to 180": 2, "over 180": 5}, "percent_of_heat_by_branch": {"1": 21, "2": 23, "3": 15, "4": 5, "5": 3, "6": 1, "7 to 84": 32}, "modes_that_carry_the_most_heat": [{"branch": 3, "at": "q = (0, 0, 1/9)", "equivalent_wavevectors": 2, "frequency_cm-1": 34, "speed_km_per_s": 5.8, "lifetime_ps": 22, "percent_of_heat": 4.5}, {"branch": 2, "at": "q = (1/3, 1/7, 1/9)", "equivalent_wavevectors": 8, "frequency_cm-1": 32, "speed_km_per_s": 2.5, "lifetime_ps": 19, "percent_of_heat": 3.0}, {"branch": 2, "at": "q = (0, 1/7, 1/9)", "equivalent_wavevectors": 4, "frequency_cm-1": 24, "speed_km_per_s": 2.8, "lifetime_ps": 32, "percent_of_heat": 2.8}, {"branch": 1, "at": "q = (0, 1/7, 0)", "equivalent_wavevectors": 2, "frequency_cm-1": 14, "speed_km_per_s": 2.5, "lifetime_ps": 75, "percent_of_heat": 2.8}, {"branch": 3, "at": "q = (0, 1/7, 0)", "equivalent_wavevectors": 2, "frequency_cm-1": 29, "speed_km_per_s": 4.9, "lifetime_ps": 19, "percent_of_heat": 2.7}, {"branch": 2, "at": "q = (1/3, 0, 1/9)", "equivalent_wavevectors": 4, "frequency_cm-1": 26, "speed_km_per_s": 2.5, "lifetime_ps": 28, "percent_of_heat": 2.6}, {"branch": 1, "at": "q = (1/3, 0, 0)", "equivalent_wavevectors": 2, "frequency_cm-1": 20, "speed_km_per_s": 2.3, "lifetime_ps": 39, "percent_of_heat": 2.1}, {"branch": 2, "at": "q = (0, 0, 1/9)", "equivalent_wavevectors": 2, "frequency_cm-1": 17, "speed_km_per_s": 2.9, "lifetime_ps": 38, "percent_of_heat": 1.9}], "heat_capacity_weighted_anharmonic_linewidth_percent_of_frequency": 3.6, "cubic_forces_at_classical_thermal_displacements_percent_of_harmonic": 26, "four_phonon_percent_of_heat_carrying_phonons_scattering": 15, "tunnelling_percent_of_conductivity": 20}, "structure": {"cell": {"a": 13.603, "b": 8.171, "c": 6.305}, "sites": [["Ca", "4a", 0, 0, 0], ["Ca", "4c", 0.2268, 0.25, 0.4825], ["Ge", "4c", 0.4069, 0.25, 0.9074], ["S", "4c", 0.0582, 0.25, 0.7296], ["S", "4c", 0.4076, 0.25, 0.2554], ["S", "8d", 0.169, 0.5368, 0.2601]], "relaxed_in": "r²SCAN+rVV10", "starting_structure": "a calculated one from the Materials Project"}, "ground_state": {"method": "r²SCAN+rVV10", "program": "dft", "energy_above_hull_meV_per_atom": 0, "magnetic_order": "none"}, "notes_on_the_results": {"notes": ["The conductivity would be 15% higher without four-phonon scattering, and unchanged in the relaxation-time approximation.", "Our own correction for the longest sound waves, which phono3py's mesh samples poorly, gives 11% of the conductivity.", "Tunnelling isn't calculated again for the mean values without four-phonon scattering, with one isotope of each element and in grains, but is held at 0.39 W/(m K).", "By the fitted force constants, the lowest optical mode at Γ is 43 cm⁻¹, with 48% of its kinetic energy on S (30% on S1 and 13% on S3), 39% on Ca (35% on Ca1) and 14% on Ge; and the lowest mode of the waves that double the cell, at q = (1/2, 0, 0), is 29 cm⁻¹, moving the atoms mostly along b, with 46% of its kinetic energy on S (20% on S3 and 15% on S1), 29% on Ca (17% on Ca1 and 12% on Ca2) and 25% on Ge. Under 40 cm⁻¹ the fit can be off by tens of cm⁻¹, and can hide a weak instability.", "A separate calculation of its harmonic spectrum, by frozen waves, found no imaginary mode at its own wavevectors.", "The remaining notes are on the crystal's structure and ground state.", "Learned potentials relaxed some other structures of this formula and put them higher, and DFT didn't calculate them, so one may still be lower."]}, "run_times": {"this_property": ["Drawing of randomly displaced supercells: 2 s on 4 vCPUs (AMD EPYC).", "r²SCAN+rVV10 single point, 54 runs: from 14 s (84 atoms, 3 k-points) to 83 s (140 atoms, 2×2×2 k-mesh) on 16 vCPUs, summing to 26 min.", "r²SCAN DFPT permittivity and Born charges with their ground state (28 atoms, 24 k-points, further k-points of its own for the field's response): 41 s on 16 vCPUs (AMD EPYC).", "phono3py and FourPhonon, phonon Boltzmann transport with three-phonon scattering and randomly sampled four-phonon processes, after a fit of force constants to given forces (28 atoms, 189 three-phonon q-points): 8.3 min on 16 vCPUs (AMD EPYC).", "Together these used 9.4 vCPU-hours."]}}